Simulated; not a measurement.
{"formula": "BaCa2O3", "space_group": "P-3m1", "property": "quasiparticle band gap", "method": {"name": "G₀W₀ from r²SCAN, without phonons or spin–orbit coupling, but for the values that name the coupling", "program": "dft", "known_error": "In our tests on 25 oxides such as SnO₂, CaO and LaAlO₃, G₀W₀ from r²SCAN missed 12 measured band gaps by 0.4 eV on average, either way, and lay 0.3 above 13 edges of absorption."}, "notes": ["For the gap with spin–orbit coupling, each band edge is moved as the coupling moves it in r²SCAN.", "Excitons absorb light below this gap: by some tens of meV in a covalent semiconductor, by up to several tenths of an eV in an oxide, and by 1 to 4 eV where molecular ions or separate groups, such as NO₂⁻ or VO₄³⁻, hold them.", "The DFT code gives the quasiparticle levels, and our own scripts extrapolate them in plane waves and k-points and interpolate them onto a denser mesh of k-points."], "structure": {"cell": {"a": 3.546, "c": 8.839}, "sites": [["Ba", "1a", 0, 0, 0], ["Ca", "2d", "1/3", "2/3", 0.3474], ["O", "1b", 0, 0, 0.5], ["O", "2d", "1/3", "2/3", 0.8047]], "relaxed_in": "r²SCAN", "starting_structure": "a calculated one from the Open Quantum Materials Database"}, "values": {"band_gap_eV": 4.57, "gap_type": "indirect", "valence_top_at": "Γ", "conduction_bottom_at": "M", "least_direct_gap_eV": 4.8, "least_direct_gap_at": "M", "numerical_error_eV": 0.1, "quasiparticle_weight_at_valence_top": 0.76, "quasiparticle_weight_at_conduction_bottom": 0.84, "gap_between_the_same_states_in_r²SCAN_eV": 2.9, "gap_between_the_same_states_with_bare_exchange_eV": 12.1, "band_gap_with_spin_orbit_eV": 4.57, "least_direct_gap_with_spin_orbit_eV": 4.78}, "ground_state": {"method": "r²SCAN", "program": "dft", "energy_above_hull_meV_per_atom": 88, "band_gap_eV": 2.9, "magnetic_order": "none"}, "notes_on_the_results": {"notes": ["On 72 k-points, with the screening and the empty bands cut off at 100 eV, G₀W₀'s gap is an unconverged 4.03 eV. Extrapolating the mesh, from 32 and 72 points, changes that by +0.01 eV. Extrapolating the basis, by runs with harder PAW files and cutoffs of up to 260 eV on a coarser mesh, and by a remainder that is fitted to higher cutoffs in small cells, changes it by +0.53 eV. The numerical error is about ±0.10 eV, mostly from the basis.", "Spin–orbit coupling changes r²SCAN's gap by under 0.02 eV."]}, "run_times": {"this_property": ["G₀W₀@r²SCAN quasiparticle energies with their ground state, 6 runs (6 atoms): from 9 s (16 k-points, 243 bands, 100 eV screening cutoff) to 34 s (16 k-points, 940 bands, 260 eV screening cutoff) on 4 vCPUs (AMD EPYC), summing to 1.8 min.", "r²SCAN single point with band energies (6 atoms, 144 k-points, bands at 10 k-points): 7 s on 4 vCPUs (Intel Xeon Platinum 8488C).", "r²SCAN+SOC single point with band energies (6 atoms, 144 k-points, with a search for the band edges over many further k-points): 11 s on 16 vCPUs (Intel Xeon).", "Together these used 11 vCPU-minutes."]}}